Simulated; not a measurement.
{"formula": "La2PtTe", "space_group": "R3m", "property": "relaxed structure and formation energy", "method": {"name": "r²SCAN+rVV10", "program": "our DFT code"}, "notes": ["A learned potential took the relaxation's first steps, and DFT finished it. No distortion of lower symmetry was looked for, except any that an order of spins or orbitals brings, so the crystal may be unstable against one.", "The values with spin–orbit coupling rest on a further run, with no atom moved. All the others leave it out. In our tests on six compounds, our DFT code and VASP differed by 0.01 eV per atom on average in the coupling's effect on the formation energy.", "The hull is built from a list of measured and predicted phases of these elements, in the same method. Most of those were relaxed by a learned potential and then loosely by DFT, which in a few left the potential's cell as it was.", "In our tests the cohesive energies of 22 transition metals missed by 0.4 eV per atom on average, and a compound carries its elements' errors in proportion.", "The states at the Fermi level are averaged over about 0.1 eV.", "A label such as La1 counts that element's sites, in the structure's order.", "The formation energy is relative to double hcp La, fcc Pt and trigonal Te."], "caution": "Some of these results are doubtful; see the notes after them.", "values": {"formation_energy_eV_per_atom": -1.465, "energy_above_hull_meV_per_atom": 75, "cohesive_energy_eV_per_atom": 5.74, "band_gap_eV": 0.0, "states_at_fermi_level_per_eV_per_atom": 0.29, "unenhanced_sommerfeld_coefficient_mJ_per_K2_per_mol_of_atoms": 0.68, "density_g_per_cm3": 8.0, "volume_Å3_per_atom": 31.15, "magnetic_order": "none", "formation_energy_with_spin_orbit_eV_per_atom": -1.445, "band_gap_with_spin_orbit_eV": 0.0, "states_at_fermi_level_with_spin_orbit_per_eV_per_atom": 0.27, "dimensions_of_bonding": 3, "is_polar": true, "nearest_neighbours_Å": {"La–Pt": 2.97, "La–Te": 3.34}, "neighbours": {"La1": "3 Pt at 2.98 Å and 3 Te at 3.37 Å", "La2": "3 Pt at 2.97 Å and 3 Te at 3.34 Å", "Pt": "6 La (3 at 2.97 and 3 at 2.98 Å) [octahedron]", "Te": "6 La (3 at 3.34 and 3 at 3.37 Å) [TeLa₆ trigonal prism]"}, "lowest_mixture_of_other_formulas": [{"formula": "La6PtTe5", "space_group": "C2/m", "share_of_atoms": 0.6, "formation_energy_eV_per_atom": -1.743, "structure_is_from": "Alexandria"}, {"formula": "LaPt", "space_group": "Cmcm", "share_of_atoms": 0.4, "formation_energy_eV_per_atom": -1.237, "structure_is_from": "the Materials Project"}], "energy_above_that_mixture_meV_per_atom": 75}, "structure": {"cell": {"a": 4.296, "c": 23.384}, "sites": [["La", "3a", 0, 0, 0], ["La", "3a", 0, 0, 0.193], ["Pt", "3a", 0, 0, 0.5961], ["Te", "3a", 0, 0, 0.7641]], "relaxed_in": "r²SCAN+rVV10", "before_relaxation": {"source": "a calculated one from the Alexandria database", "space_group": "R3m", "cell": {"a": 4.32, "c": 23.458}, "sites": [["La", "3a", 0, 0, 0], ["La", "3a", 0, 0, 0.1927], ["Pt", "3a", 0, 0, 0.596], ["Te", "3a", 0, 0, 0.7638]]}}, "notes_on_the_results": {"notes": ["Through its 3 Te, each La shares a face with 1 La, and corners with 12 La (La–Te–La 79 to 137°). That count leaves out Pt.", "Another structure of this formula, one from Alexandria in space group R-3m, lies 42 meV per atom below the crystal. That structure has a formation energy of −1.507 eV per atom and 30.7 Å³ per atom, and is listed with 4 atoms in its primitive cell. On its own mesh of k-points, that structure's gap is zero in r²SCAN+rVV10.", "No lower state came from starting with parallel or opposed spins.", "It has no gap, as the valence and conduction bands overlap, by at least 0.26 eV.", "With spin–orbit coupling it has no gap, as the valence and conduction bands overlap by at least 0.19 eV. Without it there is none, as they overlap by at least 0.26 eV. The two overlaps come from different k-points, so a change in them needn't all be the coupling's."], "on_the_method": {"known_error": "On compounds with a large volume per atom in our tests, it missed measured formation enthalpies by 0.06 eV per atom and volumes by 1.7% on average. Its competing phases and elements may have used any of our builds. Put on one zero, their energies agreed within 0.13 meV per atom in nine of ten, but about one magnetic run in fifty ended in another state."}}, "run_times": {"relaxation_and_ground_state": ["The learned potential PET-MAD, first guess at the structure, which DFT may not use (4 atoms): 12 s on 4 vCPUs (Intel Xeon).", "Our DFT code, r²SCAN+rVV10 single point, 8 runs: from 8 s (4 atoms, 256 k-points, spin-polarised, light settings) to 39 s (8 atoms, 128 k-points, spin-polarised, light settings) on 4 vCPUs (Intel Xeon), summing to 2.5 min.", "Our DFT code, r²SCAN+rVV10 single point, 2 runs (8 atoms, 128 k-points, spin-polarised, light settings): 11 to 19 s each on 16 vCPUs (Intel Xeon).", "Our DFT code, r²SCAN+rVV10 relaxation (4 atoms, 392 k-points, 4 steps): 23 s on 4 vCPUs (Intel Xeon).", "Our DFT code, r²SCAN+rVV10 relaxation (4 atoms, 2,048 k-points, 4 steps): 28 s on 16 vCPUs (Intel Xeon).", "Our DFT code, r²SCAN+rVV10 single point with band energies, 3 runs (4 atoms, 392 k-points): from 12 s (bands at 15 k-points) to 25 s (bands at 229 k-points) on 4 vCPUs (Intel Xeon), summing to 52 s.", "Our DFT code, r²SCAN+rVV10 single point with band energies (4 atoms, 392 k-points, bands at 666 k-points): 13 s on 16 vCPUs (Intel Xeon).", "Our DFT code, r²SCAN+rVV10 single point with density of states (4 atoms, 1,323 k-points): 12 s on 16 vCPUs (Intel Xeon).", "Our DFT code, r²SCAN+rVV10+SOC single point with density of states (4 atoms, 1,323 k-points): 22 s on 16 vCPUs (Intel Xeon).", "Our DFT code, r²SCAN+rVV10+SOC single point with band energies (4 atoms, 1,323 k-points, bands at 10 k-points): 15 s on 16 vCPUs (AMD EPYC).", "Together these used 48 vCPU-minutes."]}}